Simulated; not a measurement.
{"reaction": "[InCl2I]2 → 2 InCl2I", "what": "Splitting the dimer of dichloroiodoindium, in the gas", "about": "Each species is calculated as one uncharged molecule in vacuum, in its lowest form found, whatever its form in a real solid, liquid or vapour. Molecules are chosen to fill series, and some have never been made.", "series": ["Splitting the dimer of MCl2I, in the gas", "Splitting the dimer of InIZ2, in the gas", "Splitting the dimer of InCl2Z, in the gas"], "method": {"program": "The DFT code, in Gaussian basis sets, with all electrons and scalar relativity (X2C).", "structures": "Shapes, conformers and spins were searched with the learned potential OrbMol-v2. The lowest few of each spin were then relaxed in PBE0-D3(BJ), which also gave the harmonic vibrations. That used x2c-TZVPPall on C and H, and the energies' basis on other atoms.", "energies": "Single points on those structures, each with a search for lower electronic states, in x2c-TZVPPall (quadruple zeta from K on) with added diffuse functions, and with no counterpoise correction. Open shells are unrestricted, and so is a singlet where that lowers it. Each species has the spin that is lowest in ωB97M-V, which is the main method. ωB97M(2) is a double hybrid.", "CCSD(T)": "On restricted Hartree–Fock orbitals, in x2c-TZVPPall, plus MP2's change on going to x2c-QZVPPall with added diffuse functions. Hf to Hg instead have cc-pwCVTZ-PP and cc-pwCVQZ-PP, with core potentials. The valence is correlated, with any shells just under it, and the rest is frozen. It isn't extrapolated to a complete basis.", "thermal_terms": "An ideal gas at 1 bar, of rigid rotors with PBE0-D3(BJ)'s unscaled harmonic vibrations. The entropy of modes under about 100 cm⁻¹ is damped by Grimme's formula. Only one conformer counts, so entropies and free energies of floppy molecules are rough. All the methods share these terms, and the spin–orbit shift.", "charges_and_bond_orders": "Intrinsic charges and spin populations come from the DFT code's own form of intrinsic atomic orbitals, and bond orders are Wiberg–Mayer indices in similar orbitals.", "spin_orbit_coupling": "Its shift is that of self-consistent two-component PBE0, in a triple-zeta basis with spin–orbit core potentials on heavy atoms. A light degenerate radical has its first-order lowering instead, and a free F, Cl or Br atom has its hydride's shift plus that lowering (an atom's from the DFT code's built-in PBE atom)."}, "check_against_measurements": "On 20 measured enthalpies of splitting dimers (halides of Li, Na, K, Al, Ga, In, Sn and Fe, and Al2Me6), ωB97M-V is off by a mean of 5 kJ/mol (3.1%), and passes the marks that were set beforehand. Its changes between like molecules are 14% off, and 28 of the 28 clear ones have the right sign. The other methods' mean errors are PBE0-D3(BJ) 3.7%, r²SCAN-D4 3.7%, ωB97M(2) 2.9%, CCSD(T) 1.5% on 12. CCSD(T)'s leaves out 2 cases with a free Cu atom or opposed spins, withheld by a rule made after this check showed that such values can be far off.", "check_of_the_search": "Of 139 random reactions that were searched again, with 2.5 times the effort and other random starts, 0 of 263 species and 2 of 32 saddles came out over 4 kJ/mol lower. The largest fall in a barrier was 41 kJ/mol (13%). The reaction enthalpies moved by a mean of 0.1 kJ/mol (0.04%). That leaves out 1 whose repeat hadn't ended.", "products_less_reactants": {"enthalpy_at_298_K_kJ_per_mol": {"ωB97M-V": 123.0, "PBE0-D3(BJ)": 119.5, "r²SCAN-D4": 122.4, "ωB97M(2)": 125.8, "CCSD(T)": 123.7}, "agreement": "The 5 values agree on its sign. They span 6 kJ/mol, or 5% of ωB97M-V's.", "its_parts_kJ_per_mol": {"ωB97M-V electronic energy": 128.3, "spin–orbit shift": -0.4, "PBE0-D3(BJ) zero-point energy": -2.4, "heating to 298 K": -2.5}, "PBE0-D3(BJ)_entropy_at_298_K_J_per_mol_K": 183, "ωB97M-V_Gibbs_energy_at_1_bar_kJ_per_mol": {"298 K": 68, "500 K": 28, "700 K": -11}, "D3(BJ)_dispersion's_part_of_PBE0's_value_kJ_per_mol": 20.6}, "ceilings_on_the_rate": {"method": "A rough ceiling, as no path was searched: the equilibrium constant, times the rate at which the two products would rejoin if every collision of hard spheres 5 Å across did so, and at most kT/h. A barrier to rejoining, a change of spin or the need to line up makes the real rate lower, perhaps by powers of ten. It's the forward rate alone, in the high-pressure limit, so a small molecule at a reactor's pressure can be far slower, and a surface far faster. The rates aren't checked against measurements, and an error of 10 kJ/mol changes one 8-fold at 300 °C. The methods share their entropies, whose error can be tenfold too, and isn't in the spread.", "200 °C": {"log10_of_the_rate_per_s": {"ωB97M-V": 5.5, "PBE0-D3(BJ)": 5.9, "r²SCAN-D4": 5.5, "ωB97M(2)": 5.2, "CCSD(T)": 5.4}, "spread_across_methods_in_powers_of_ten": 0.7, "in_ωB97M-V": {"set_by": "the products' parting", "ΔH_kJ_per_mol": 120, "log10_of_the_prefactor_of_exp(−ΔH/RT)_per_s": 18.7}}, "300 °C": {"log10_of_the_rate_per_s": {"ωB97M-V": 7.9, "PBE0-D3(BJ)": 8.2, "r²SCAN-D4": 7.9, "ωB97M(2)": 7.6, "CCSD(T)": 7.8}, "spread_across_methods_in_powers_of_ten": 0.6, "in_ωB97M-V": {"set_by": "the products' parting", "ΔH_kJ_per_mol": 118, "log10_of_the_prefactor_of_exp(−ΔH/RT)_per_s": 18.7}}, "400 °C": {"log10_of_the_rate_per_s": {"ωB97M-V": 9.6, "PBE0-D3(BJ)": 9.9, "r²SCAN-D4": 9.6, "ωB97M(2)": 9.4, "CCSD(T)": 9.5}, "spread_across_methods_in_powers_of_ten": 0.5, "in_ωB97M-V": {"set_by": "the products' parting", "ΔH_kJ_per_mol": 117, "log10_of_the_prefactor_of_exp(−ΔH/RT)_per_s": 18.6}}}, "species": [{"species": "[InCl2I]2", "name": "dichloroiodoindium dimer", "formula": "Cl4I2In2", "spin": "singlet", "starts_relaxed": {"by the learned potential": 48, "by DFT, until clearly higher": 8}, "in_PBE0-D3(BJ)": {"bonds_to_the_centre": [{"ligand": "Cl", "count": 2, "binds": "bridging", "distances_Å": {"In–Cl": [2.512, 2.513]}, "sum_of_those_bonds'_orders": 1.01, "ligand's_intrinsic_charge_e": -0.28}, {"ligand": "Cl", "count": 2, "distances_Å": {"In–Cl": 2.304}, "bond_order": 0.9, "relaxed_force_constant_N_per_m": 224, "ligand's_intrinsic_charge_e": -0.35}, {"ligand": "I", "count": 2, "distances_Å": {"In–I": 2.62}, "bond_order": 1.08, "relaxed_force_constant_N_per_m": 167, "ligand's_intrinsic_charge_e": -0.14}], "angles_degrees": {"Cl–In–Cl": [88, 106], "Cl–In–I": [111, 127]}, "distance_between_the_centres_Å": 3.621, "bond_order_between_the_centres": 0.03, "centre's_charge_e": {"intrinsic": 0.78, "Bader": 1.49}, "dipole_moment_D": 0.01, "highest_filled_level_eV": -8.27, "orbital_gap_eV": 5.29, "zero_point_energy_kJ_per_mol": 16.8, "entropy_at_298_K_J_per_mol_K": 541, "strongest_harmonic_infrared_bands_[cm⁻¹,km/mol]": [[106, 11], [207, 19], [250, 176], [261, 39], [379, 99]], "atoms_Å": "In 0.000 0.000 0.000; Cl -0.711 0.960 -2.211; Cl -0.742 1.464 1.617; I -0.220 -2.610 -0.009; In 1.637 1.659 -2.771; Cl 2.349 0.695 -0.563; Cl 2.382 0.202 -4.391; I 1.852 4.270 -2.754"}}, {"species": "InCl2I", "name": "dichloroiodoindium", "formula": "Cl2IIn", "spin": "singlet", "starts_relaxed": {"by the learned potential": 16, "by DFT, until clearly higher": 3}, "in_PBE0-D3(BJ)": {"bonds_to_the_centre": [{"ligand": "Cl", "count": 2, "distances_Å": {"In–Cl": 2.303}, "bond_order": 0.91, "relaxed_force_constant_N_per_m": 223, "ligand's_intrinsic_charge_e": -0.35}, {"ligand": "I", "count": 1, "distances_Å": {"In–I": 2.619}, "bond_order": 1.09, "relaxed_force_constant_N_per_m": 167, "ligand's_intrinsic_charge_e": -0.14}], "angles_degrees": {"Cl–In–Cl": [117], "Cl–In–I": [122]}, "centre's_charge_e": {"intrinsic": 0.85, "Bader": 1.46}, "dipole_moment_D": 1.28, "highest_filled_level_eV": -8.32, "orbital_gap_eV": 5.38, "zero_point_energy_kJ_per_mol": 7.2, "entropy_at_298_K_J_per_mol_K": 362, "strongest_harmonic_infrared_bands_[cm⁻¹,km/mol]": [[207, 13], [366, 49], [387, 68]], "atoms_Å": "In 0.000 0.000 0.000; Cl 2.259 0.205 0.401; Cl -1.103 1.880 -0.747; I -1.257 -2.267 0.372"}}], "notes_on_the_results": {"remarks": ["The dimer is bridged by 2 Cl."]}, "run_times": ["search over shapes, conformers and spins, with the learned potential OrbMol-v2, 2 runs (4 to 8 atoms): 13 to 76 s each on 4 vCPUs (AMD EPYC).", "PBE0-D3(BJ) relaxations and vibrations, in the DFT code (8 atoms): 1,934 s on 8 vCPUs (AMD EPYC).", "single points in four functionals, with PBE0's charges and bond orders, in the DFT code (8 atoms): 146 s on 8 vCPUs (AMD EPYC).", "PBE0-D3(BJ) relaxations and vibrations, in the DFT code (4 atoms): 253 s on 4 vCPUs (AMD EPYC).", "single points in four functionals, with PBE0's charges and bond orders, in the DFT code (4 atoms): 82 s on 4 vCPUs (AMD EPYC).", "PBE0 single points without and with spin–orbit coupling, in the DFT code (8 atoms): 26 s on 8 vCPUs (AMD EPYC).", "CCSD(T) in a triple-zeta basis, and MP2 in a quadruple-zeta one, in the DFT code (8 atoms): 229 s on 32 vCPUs (AMD EPYC).", "PBE0 single points without and with spin–orbit coupling, in the DFT code (4 atoms): 10 s on 4 vCPUs (AMD EPYC).", "CCSD(T) in a triple-zeta basis, and MP2 in a quadruple-zeta one, in the DFT code (4 atoms): 25 s on 8 vCPUs (AMD EPYC)."]}